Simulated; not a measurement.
{"title": "Co-reactant's ligand exchange, on amorphous HfO₂ with 6.7 OH per nm²: first HfCl₄ binds at O–H and loses Cl as HCl; and in this step H₂O replaces the grafted group's Cl with OH, releasing HCl", "sort": "co-reactant's ligand exchange", "process": "Steps of this sort occur in a co-reactant's half-cycle of atomic layer deposition. These molecules and this surface are one of many combinations that were calculated for comparison, and need not be a working process.", "equation": "O–HfCl₃* + H₂O → O–HfCl₂(OH)* + HCl", "notation": "A star marks what is bound to the surface. The atoms before a grafted atom count the surface's hydrogens that its ligands have taken, and it may be bonded to more.", "surface": "amorphous HfO₂ with 6.7 OH per nm², carrying the product of O–H* + HfCl₄ → O–HfCl₃* + HCl. Its Hf atom is bonded to one O and one OH of the face's own", "molecules": ["HfCl₄, hafnium tetrachloride", "H₂O, water", "HCl, hydrogen chloride"], "series": [{"series": "on several surfaces: first HfCl₄ binds at X–H and loses Cl as HCl; and in this step H₂O replaces the grafted group's Cl with OH, releasing HCl", "what_changes": "the surface", "here": "amorphous HfO₂ with 6.7 OH per nm²"}, {"series": "on amorphous HfO₂ with 6.7 OH per nm²: first MCl₄ binds at O–H and loses Cl as HCl; and in this step H₂O replaces the grafted group's Cl with OH, releasing HCl", "what_changes": "the central atom M", "here": "Hf"}, {"series": "on amorphous HfO₂ with 6.7 OH per nm²: first HfL₄ binds at O–H and loses L as HL; and in this step H₂O replaces the grafted group's L with OH, releasing HL", "what_changes": "the ligand L", "here": "Cl"}], "method": {"slab": "The slab was cut from a glass that the learned potential PET-MAD-S 1.6 quenched from the melt, and that r²SCAN+rVV10 relaxed to zero stress. Its lower part is held, and carries three split water molecules. That potential placed the water, and annealed the slab, and r²SCAN+rVV10 then chose among several forms. This is one patch of 1.2 nm² of one glass, whose sites differ from each other and from other patches'. For this record DFT relaxed all but the 49 held atoms of the slab's 108 (Hf₂₉H₁₃O₆₃Cl₃), in a periodic cell of 11.05 by 10.82 Å at 92° (1.19 nm²) that is 27.5 Å high.", "dft": "Plane-wave PAW DFT in our DFT code, with a cutoff of 540 eV (around which the plane waves fade out), the Γ point alone, Gaussian smearing of 0.01 eV and a dipole correction. Each gas is one molecule in a box, at the same cutoff. Structures were converged on r²SCAN+rVV10's own forces, to 0.03 eV/Å unless a doubt says otherwise, by our optimiser, in which a learned potential only chooses the next point. Each energy is then a single point with a search for lower electronic states, magnetic ones included. The values in HSE06-D3(BJ), rev-vdW-DF2, RPBE and ωB97M-V are such single points on r²SCAN+rVV10's structures, and not those methods' own minima or saddles. RPBE has no dispersion term, so can put a state that dispersion binds, as it does a large adsorbed molecule, far too high.", "search": "Paths were searched with the potential PET-MAD (PET-MAD-S 1.6, learned from r²SCAN without spin), with D3(BJ) added. From 10 choices of reacting atoms it relaxed 224 poses with the bonds half made, tried to climb from 39 of them to saddles, and drove the bonds from 20 other starts, and found 14 paths, repeats included. The choices were of these sorts: at the grafted Hf, with the molecule's hydrogen going straight to the Cl; at the grafted Hf, with the molecule's proton passed on by an OH bonded to two Hf. A second learned potential made 192 further searches for saddles and relaxed 200 poses of the adsorbed gas. 7 of the lowest paths were then tried in DFT. The record gives one that runs downhill from the gas if there is one, and otherwise the lowest, preferring those without side reactions. Each saddle has a negative curvature in DFT, and was followed down on both sides. A lower path, or another reaction altogether, may exist. Any barrier between the gas and the path's start wasn't searched for in DFT.", "zero_point_terms": "They are harmonic, from the vibrations of 11 atoms at and around the reacting bonds, with all the others held. Each is for r²SCAN+rVV10's own states, and needn't suit a method whose value is between others.", "warnings": "The optimiser's points go through the program's interface for dynamics, which can warn of a trajectory's energy whenever the search jumps to an unrelated structure. A real change of electronic state at a given structure shows against its single point, and is then listed as a doubt."}, "known_errors": ["This sort of step missed our check against measurements. Against 4 measured apparent activation energies, of silanes with silica's OH and of water with Al–CH₃, with zero-point terms added, r²SCAN+rVV10 was off by 0.27 eV on average (31% of their mean size), and too low in 2. On the same structures the error was 0.26 eV (30%) in HSE06-D3(BJ), 0.28 eV (33%) in rev-vdW-DF2, 0.48 eV (56%) in RPBE. Of 5 differences over 0.3 eV between those cases, r²SCAN+rVV10 had the right sign in 3, and was off by 0.45 eV (55%) on average. One reference was measured in supercritical CO₂, and one is our slope through two measured rates. No barrier of a metal precursor, or on a nitride, was checked. As a rough test of energies, one molecule's ligand exchanges in r²SCAN+rVV10 released this share of a whole cycle's measured heat, which includes the film's condensation: 72% for Al₂O₃.", "In 97 random steps of this kind, searched with one potential, a second search with twice the tries found a path more than 0.1 eV lower, or one with no barrier, in 16, where barriers averaged 0.9 eV. Three slower ones hadn't ended, and neither search can find a mechanism that wasn't among its routes.", "On our structures, mostly of non-metals, VASP's single points repeated 133 of r²SCAN+rVV10's barriers to 0.008 eV on average (1% of their mean size), and 159 reaction energies to 0.012 eV (1%). A finer k-mesh moved such values by under 0.01 eV on average (under 1%), and by 0.17 eV at most.", "Energies are electronic ones, extrapolated to no smearing, with no zero-point, thermal or entropy terms and no spin–orbit coupling. They hold for this slab and coverage, and the slab's size wasn't varied for this case."], "doubts": ["Some of these results are doubtful; see the notes after them."], "reacting_bonds": {"site_and_mechanism": "at the grafted Hf, with the molecule's hydrogen going straight to the Cl", "bonds_to_form": ["H110–Cl107", "Hf105–O109"], "bonds_to_break": ["O109–H110"], "bonds_free_to_break_or_stay": ["Hf71–Cl107", "Hf105–Cl107"]}, "outcome": "One saddle was found on the path. The path's largest rise is from the adsorbed complex to the products apart.", "values": [{"quantity": "barrier", "definition": "The energy of the saddle less that of the adsorbed complex. The path itself starts 0.33 eV above the latter, and no barrier between those two was calculated.", "eV": {"r²SCAN+rVV10": 0.64, "HSE06-D3(BJ)": 0.73, "rev-vdW-DF2": 0.62, "RPBE": 0.71, "ωB97M-V": 0.77}, "agreement": "The slab's 4 methods with dispersion span 0.15 eV, or 23% of r²SCAN+rVV10's value.", "zero_point_term_to_add_eV": {"r²SCAN+rVV10": -0.14}}, {"quantity": "saddle's energy from the gas", "definition": "The energy of the saddle less that of the reactants apart. It's negative where the saddle lies below the gas's level.", "eV": {"r²SCAN+rVV10": -0.3, "HSE06-D3(BJ)": -0.12, "rev-vdW-DF2": -0.18, "RPBE": 0.37, "ωB97M-V": -0.17}, "agreement": "The slab's 4 methods with dispersion agree on the sign, and span 0.18 eV, or 60% of r²SCAN+rVV10's value. RPBE, without dispersion, has the opposite sign to r²SCAN+rVV10.", "zero_point_term_to_add_eV": {"r²SCAN+rVV10": -0.04}}, {"quantity": "reverse barrier", "definition": "The energy of the saddle less that of the path's end.", "eV": {"r²SCAN+rVV10": 0.08, "HSE06-D3(BJ)": 0.12, "rev-vdW-DF2": 0.09, "RPBE": 0.11, "ωB97M-V": 0.17}, "agreement": "The slab's 4 methods with dispersion span 0.09 eV.", "zero_point_term_to_add_eV": {"r²SCAN+rVV10": -0.04}}, {"quantity": "largest rise", "definition": "Each method's own largest rise from one state to a later one, between the reactants and the products, among the states that it calculated. In r²SCAN+rVV10 it's from the adsorbed complex to the products apart.", "eV": {"r²SCAN+rVV10": 0.93, "HSE06-D3(BJ)": 0.96, "rev-vdW-DF2": 0.79, "RPBE": 0.71, "ωB97M-V": 0.92}, "agreement": "The slab's 4 methods with dispersion span 0.17 eV, or 18% of r²SCAN+rVV10's value.", "zero_point_term_to_add_eV": {"r²SCAN+rVV10": -0.15}}, {"quantity": "adsorption energy", "definition": "The energy of the adsorbed complex less that of the reactants apart. It's negative where the gas binds, before it reacts. Only places near the reacting sites were searched.", "eV": {"r²SCAN+rVV10": -0.94, "HSE06-D3(BJ)": -0.85, "rev-vdW-DF2": -0.8, "RPBE": -0.33, "ωB97M-V": -0.94}, "agreement": "The slab's 4 methods with dispersion agree on the sign, and span 0.14 eV, or 15% of r²SCAN+rVV10's value. RPBE, without dispersion, has the same sign as r²SCAN+rVV10.", "zero_point_term_to_add_eV": {"r²SCAN+rVV10": 0.1}}, {"quantity": "reaction energy", "definition": "The energy of the products apart less that of the reactants apart. It's negative where the step releases energy. The surface after was relaxed from this path's end, and may not be in its lowest form.", "eV": {"r²SCAN+rVV10": -0.01, "HSE06-D3(BJ)": 0.11, "rev-vdW-DF2": -0.01, "RPBE": 0.09, "ωB97M-V": -0.02}, "agreement": "The slab's 4 methods with dispersion lie on both sides of zero, and span 0.13 eV.", "zero_point_term_to_add_eV": {"r²SCAN+rVV10": -0.05}}, {"quantity": "reaction energy before anything leaves", "definition": "The energy of the path's end less that of the reactants apart.", "eV": {"r²SCAN+rVV10": -0.38, "HSE06-D3(BJ)": -0.24, "rev-vdW-DF2": -0.28, "RPBE": 0.26, "ωB97M-V": -0.34}, "agreement": "The slab's 4 methods with dispersion agree on the sign, and span 0.14 eV, or 37% of r²SCAN+rVV10's value. RPBE, without dispersion, has the opposite sign to r²SCAN+rVV10.", "zero_point_term_to_add_eV": {"r²SCAN+rVV10": 0.0}}, {"quantity": "desorption energy of what leaves", "definition": "The energy of the products apart less that of the path's end. It includes the surface's relaxation afterwards, and no barrier to it was searched for.", "eV": {"r²SCAN+rVV10": 0.37, "HSE06-D3(BJ)": 0.35, "rev-vdW-DF2": 0.26, "RPBE": -0.17, "ωB97M-V": 0.32}, "agreement": "The slab's 4 methods with dispersion agree on the sign, and span 0.11 eV, or 30% of r²SCAN+rVV10's value. RPBE, without dispersion, has the opposite sign to r²SCAN+rVV10.", "zero_point_term_to_add_eV": {"r²SCAN+rVV10": -0.05}}], "rate_constants": {"about": "log₁₀ of rates in s⁻¹ over one saddle at one site, by harmonic transition-state theory. Each takes its method's energies, and r²SCAN+rVV10's quantum vibrations of the atoms that the zero-point terms cover, with those under 50 cm⁻¹ raised to that. The spread is that of the methods with dispersion. It isn't the whole error, since tunnelling, other paths, anharmonic motion and the other atoms' entropy are left out. None is given where a barrier is too low for the theory, or from a molecule that the method binds by under 3kT. They haven't been checked against measurements, and aren't rates of growth or etching.", "tables": [{"of": "From the gas over the saddle. It's for a free site and an ideal gas at 1 Torr, and holds while adsorbed molecules mostly desorb again. None is given where they would mostly fill the site. The products lie above this saddle, so the whole step can be far slower.", "rates": [{"celsius": 100, "log10_per_second": {"r²SCAN+rVV10": null, "HSE06-D3(BJ)": 4.4, "rev-vdW-DF2": null, "RPBE": -2.3, "ωB97M-V": null}}, {"celsius": 200, "log10_per_second": {"r²SCAN+rVV10": null, "HSE06-D3(BJ)": 3.8, "rev-vdW-DF2": 4.5, "RPBE": -1.4, "ωB97M-V": 4.4}}, {"celsius": 300, "log10_per_second": {"r²SCAN+rVV10": null, "HSE06-D3(BJ)": 3.5, "rev-vdW-DF2": 4.1, "RPBE": -0.8, "ωB97M-V": 4.0}}, {"celsius": 400, "log10_per_second": {"r²SCAN+rVV10": 4.7, "HSE06-D3(BJ)": 3.3, "rev-vdW-DF2": 3.8, "RPBE": -0.4, "ωB97M-V": 3.7}, "spread_in_decades": 1.4}]}, {"of": "From the adsorbed complex over the saddle. The molecule can desorb instead, so this doesn't rank gases by how readily they react. The products lie above this saddle, so the whole step can be far slower.", "rates": [{"celsius": 100, "log10_per_second": {"r²SCAN+rVV10": 5.6, "HSE06-D3(BJ)": 4.4, "rev-vdW-DF2": 6.0, "RPBE": 4.7, "ωB97M-V": 3.8}, "spread_in_decades": 2.2}, {"celsius": 200, "log10_per_second": {"r²SCAN+rVV10": 7.0, "HSE06-D3(BJ)": 6.0, "rev-vdW-DF2": 7.3, "RPBE": 6.3, "ωB97M-V": 5.6}, "spread_in_decades": 1.7}, {"celsius": 300, "log10_per_second": {"r²SCAN+rVV10": 7.9, "HSE06-D3(BJ)": 7.1, "rev-vdW-DF2": 8.1, "RPBE": 7.3, "ωB97M-V": 6.8}, "spread_in_decades": 1.3}, {"celsius": 400, "log10_per_second": {"r²SCAN+rVV10": 8.6, "HSE06-D3(BJ)": 7.9, "rev-vdW-DF2": 8.8, "RPBE": 8.1, "ωB97M-V": 7.6}, "spread_in_decades": 1.2}]}, {"of": "Backwards from the path's end over the saddle. The molecule can desorb instead, so this doesn't rank gases by how readily they react.", "rates": [{"celsius": 100, "log10_per_second": {"r²SCAN+rVV10": 11.8, "HSE06-D3(BJ)": 11.2, "rev-vdW-DF2": 11.6, "RPBE": null, "ωB97M-V": 10.5}, "spread_in_decades": 1.3}, {"celsius": 200, "log10_per_second": {"r²SCAN+rVV10": 11.9, "HSE06-D3(BJ)": 11.4, "rev-vdW-DF2": 11.7, "RPBE": null, "ωB97M-V": 10.9}, "spread_in_decades": 1.0}, {"celsius": 300, "log10_per_second": {"r²SCAN+rVV10": 11.9, "HSE06-D3(BJ)": 11.6, "rev-vdW-DF2": 11.8, "RPBE": null, "ωB97M-V": 11.1}, "spread_in_decades": 0.8}, {"celsius": 400, "log10_per_second": {"r²SCAN+rVV10": 12.0, "HSE06-D3(BJ)": 11.7, "rev-vdW-DF2": 11.9, "RPBE": null, "ωB97M-V": 11.3}, "spread_in_decades": 0.7}]}]}, "notes": ["A separate search over sites and conformers found no product of this equation alone that lies more than 0.05 eV below this path's.", "The first path began above the adsorbed complex, and had its top at +0.02 eV from the reactants apart in r²SCAN+rVV10. So the potential also drove the step's bonds from that complex, and DFT tried the lowest of those paths. This record gives the second path. The first's last energy is +0.41 eV."], "states": {"about": "All of these are r²SCAN+rVV10's, unless a key names another method. An atom's number is its place in the cell, and a bonded neighbour is any atom within about 1.3 times the sum of the covalent radii, which at a saddle can be a mere contact. Energies count from the surface before the step, with any arriving gas far away. An imaginary wavenumber is from DFT's curvature along a direction that the optimiser's model gave, so its size is a lower limit. Stiff vibrations are the harmonic ones above 1300 cm⁻¹, of the atoms around the reacting bonds alone. A slab's gap and edges are those of the whole thin slab at its k-points, surface states and underside included, so they aren't the material's own. Where a molecule has no bound empty level, its LUMO is a state of its box. The dipole is the whole cell's, and is positive where its positive end is on top.", "in_order": [{"state": "the surface before the step", "is": "a minimum", "lengths_Å": {"Hf71–Cl107": 2.88, "Hf105–Cl107": 2.47}, "stiff_vibrations_per_cm": [3761], "bonded_neighbours_Å": {"Hf71": "O56 2.04, O80 2.04, O70 2.11, O100 2.13, O61 2.17, O67 2.22, Cl107 2.88", "Hf105": "O103 1.86, O100 2.12, Cl106 2.35, Cl108 2.45, Cl107 2.47", "Cl107": "Hf105 2.47, Hf71 2.88"}, "bader_charges_e": {"Hf71": 2.72, "Hf105": 2.53, "Cl107": -0.69}, "gap_eV": {"r²SCAN+rVV10": 4.31, "HSE06-D3(BJ)": 5.41}, "band_edges_from_the_vacuum_eV": {"r²SCAN+rVV10": {"highest_filled": -6.96, "lowest_empty": -2.65}, "HSE06-D3(BJ)": {"highest_filled": -7.66, "lowest_empty": -2.26}}, "dipole_e_Å": -0.38}, {"state": "the arriving gas", "is": "a molecule of H₂O", "lengths_Å": {"O109–H110": 0.96}, "stiff_vibrations_per_cm": [1642, 3811, 3913], "bonded_neighbours_Å": {"O109": "H110 0.96, H111 0.96", "H110": "O109 0.96"}, "bader_charges_e": {"O109": -1.13, "H110": 0.57}, "homo_lumo_gap_eV": {"r²SCAN+rVV10": 7.22, "HSE06-D3(BJ)": 7.97}}, {"state": "the adsorbed complex", "is": "a minimum off the path, the lowest that was found with the gas whole, which may lie at another site", "energy_eV": -0.94, "lengths_Å": {"O109–H110": 0.97, "O109–Hf73": 2.38, "H111–Hf73": 2.91}, "stiff_vibrations_per_cm": [1620, 3703, 3709, 3832], "bonded_neighbours_Å": {"Hf73": "O59 2.00, O63 2.06, O76 2.07, O77 2.13, O66 2.20, O67 2.31, O109 2.38", "O109": "H111 0.96, H110 0.97, Hf73 2.38", "H110": "O109 0.97", "H111": "O109 0.96"}, "bader_charges_e": {"Hf73": 2.72, "O109": -1.2, "H110": 0.62, "H111": 0.61, "sum over the atoms from the gas": 0.03}, "gap_eV": {"r²SCAN+rVV10": 4.29, "HSE06-D3(BJ)": 5.34}, "dipole_e_Å": -0.29, "other_bonds_since_the_reactants": "Hf73–O109 formed"}, {"state": "the path's start", "is": "a minimum", "energy_eV": -0.61, "lengths_Å": {"H110–Cl107": 2.73, "Hf105–O109": 2.41, "O109–H110": 0.97, "Hf71–Cl107": 3.66, "Hf105–Cl107": 2.53}, "other_bonds_since_the_reactants": "Hf71–O109 formed"}, {"state": "the saddle", "is": "a saddle", "energy_eV": -0.3, "lengths_Å": {"H110–Cl107": 1.49, "Hf105–O109": 2.2, "O109–H110": 1.29, "Hf71–Cl107": 3.95, "Hf105–Cl107": 3.08}, "angles_deg": {"O109–H110–Cl107": 159, "Hf71–Cl107–H110": 37, "Hf105–Cl107–H110": 53, "H110–O109–Hf105": 87, "Cl107–Hf105–O109": 60}, "imaginary_wavenumber_per_cm": 309, "stiff_vibrations_per_cm": [1332, 3783, 3815], "bonded_neighbours_Å": {"Hf71": "O56 2.03, O80 2.06, O70 2.12, O100 2.18, O61 2.21, O67 2.21, O109 2.34", "Hf105": "O103 1.87, O100 2.14, O109 2.20, Cl106 2.37, Cl108 2.40, Cl107 3.08", "Cl107": "H110 1.49, Hf105 3.08", "O109": "H111 0.96, Hf105 2.20, Hf71 2.34", "H110": "Cl107 1.49"}, "bader_charges_e": {"Hf71": 2.75, "Hf105": 2.57, "Cl107": -0.61, "O109": -1.25, "H110": 0.5}, "gap_eV": {"r²SCAN+rVV10": 4.3, "HSE06-D3(BJ)": 5.38}, "dipole_e_Å": -0.34}, {"state": "the path's end", "is": "a minimum", "energy_eV": -0.38, "lengths_Å": {"H110–Cl107": 1.32, "Hf105–O109": 2.12, "O109–H110": 1.75, "Hf71–Cl107": 4.0, "Hf105–Cl107": 3.71}, "stiff_vibrations_per_cm": [2399, 3780, 3841], "bonded_neighbours_Å": {"Hf71": "O56 2.05, O80 2.06, O70 2.13, O100 2.20, O67 2.20, O61 2.21, O109 2.27", "Hf105": "O103 1.86, O109 2.12, O100 2.13, Cl106 2.37, Cl108 2.42", "Cl107": "H110 1.32", "O109": "H111 0.96, Hf105 2.12, Hf71 2.27", "H110": "Cl107 1.32"}, "bader_charges_e": {"Hf71": 2.75, "Hf105": 2.56, "Cl107": -0.42, "O109": -1.28, "H110": 0.38}, "gap_eV": {"r²SCAN+rVV10": 4.3, "HSE06-D3(BJ)": 5.37}, "dipole_e_Å": -0.27, "other_bonds_since_the_reactants": "Hf71–O109 formed"}, {"state": "the surface after the step", "is": "a minimum", "lengths_Å": {"Hf105–O109": 2.08}, "stiff_vibrations_per_cm": [3742, 3876], "bonded_neighbours_Å": {"Hf71": "O80 2.06, O56 2.08, O70 2.13, O109 2.18, O67 2.19, O61 2.22, O100 2.26", "Hf105": "O103 1.87, O109 2.08, O100 2.14, Cl106 2.37, Cl108 2.43", "O109": "H111 0.96, Hf105 2.08, Hf71 2.18"}, "bader_charges_e": {"Hf71": 2.76, "Hf105": 2.57, "O109": -1.29}, "gap_eV": {"r²SCAN+rVV10": 4.28, "HSE06-D3(BJ)": 5.37}, "band_edges_from_the_vacuum_eV": {"r²SCAN+rVV10": {"highest_filled": -6.77, "lowest_empty": -2.49}, "HSE06-D3(BJ)": {"highest_filled": -7.47, "lowest_empty": -2.1}}, "dipole_e_Å": -0.27, "other_bonds_since_the_reactants": "Hf71–O109 formed"}, {"state": "the leaving gas", "is": "a molecule of HCl", "lengths_Å": {"H110–Cl107": 1.28}, "stiff_vibrations_per_cm": [2971], "bonded_neighbours_Å": {"Cl107": "H110 1.28", "H110": "Cl107 1.28"}, "bader_charges_e": {"Cl107": -0.29, "H110": 0.29}, "homo_lumo_gap_eV": {"r²SCAN+rVV10": 7.77, "HSE06-D3(BJ)": 8.29}}]}, "structures": {"about": "Positions in Å of the reacting groups and the atoms that hold them, with the vacuum along +z. The slab is periodic in its plane, so two bonded atoms may be printed a cell apart. The minima and saddles are r²SCAN+rVV10's.", "the path's start": "O56 6.78 6.86 13.47; O61 8.28 4.71 14.80; O67 7.93 8.75 14.86; O70 5.86 5.30 15.77; Hf71 7.41 6.69 15.37; O80 9.46 6.84 15.59; O100 6.05 7.75 16.66; O103 5.12 5.62 18.36; Hf105 6.19 7.16 18.77; Cl106 7.10 6.34 20.80; Cl107 8.22 8.61 18.38; Cl108 4.49 8.73 19.33; O109 7.80 5.80 17.60; H110 8.70 5.96 17.92; H111 7.59 4.85 17.61", "the saddle": "O56 6.77 6.86 13.48; O61 8.27 4.71 14.81; O67 7.92 8.74 14.87; O70 5.86 5.29 15.82; Hf71 7.42 6.66 15.39; O80 9.47 6.84 15.55; O100 6.09 7.76 16.73; O103 5.00 5.51 18.46; Hf105 6.06 7.03 18.74; Cl106 7.14 6.49 20.78; Cl107 8.45 8.94 18.44; Cl108 4.47 8.74 19.26; O109 7.87 6.38 17.67; H110 8.39 7.53 17.98; H111 8.44 5.69 18.03", "the path's end": "O56 6.77 6.85 13.49; O61 8.27 4.71 14.81; O67 7.92 8.74 14.88; O70 5.82 5.32 15.81; Hf71 7.43 6.66 15.42; O80 9.48 6.84 15.55; O100 6.13 7.81 16.77; O103 4.98 5.43 18.49; Hf105 6.09 6.92 18.70; Cl106 7.27 6.63 20.73; Cl107 9.12 8.99 18.20; Cl108 4.58 8.73 19.24; O109 7.81 6.31 17.63; H110 8.75 7.75 17.96; H111 8.39 5.62 17.96"}, "notes_on_the_results": {"doubts": ["In the adsorbed complex, from which the barrier counts, the gas is bonded to Hf73 and not to the reacting site. It binds there by 0.94 eV in r²SCAN+rVV10, so much of that value may be its release, and not the reaction's own barrier."]}, "run_times": ["search for the lowest product with the learned potential PET-MAD and D3(BJ), 2 runs (110 to 111 atoms): 666 to 761 s each on 16 vCPUs (AMD EPYC).", "first guesses at the step's saddles with the learned potential PET-MAD and D3(BJ), 2 runs (110 to 111 atoms): 418 to 821 s each on 16 vCPUs (AMD EPYC).", "relaxations with a learned potential, and not DFT, 3 runs (108 to 111 atoms): 22 to 46 s each on one shared H100.", "checks of the proposed structures with the learned potential PET-MAD and D3(BJ), 3 runs (110 to 111 atoms): 44 to 251 s each on 8 vCPUs (AMD EPYC, Intel Xeon).", "r²SCAN+rVV10 relaxation in our DFT code, with the learned potential PET-MAD choosing the steps, 14 runs (105 to 111 atoms): 51 to 162 s each on 16 vCPUs (AMD EPYC, AMD EPYC 9755, Intel Xeon).", "r²SCAN+rVV10 single point in our DFT code, with a search for lower electronic states, 23 runs (105 to 111 atoms): 89 to 249 s each on 16 vCPUs (AMD EPYC, AMD EPYC 9755, Intel Xeon).", "r²SCAN+rVV10 relaxation of a molecule in our DFT code, with the learned potential PET-MAD choosing the steps, 4 runs (2 to 5 atoms): 12 to 34 s each on 8 vCPUs (AMD EPYC, AMD EPYC 9755, Intel Xeon).", "r²SCAN+rVV10 single point of a molecule in our DFT code, with a search for lower electronic states, 4 runs (2 to 5 atoms): 15 to 38 s each on 8 vCPUs (AMD EPYC, AMD EPYC 9755, Intel Xeon).", "relaxations with the learned potential PET-MAD and D3(BJ), 2 runs (108 to 109 atoms): 130 to 170 s each on 16 vCPUs (AMD EPYC).", "search for the step's paths with the learned potential PET-MAD and D3(BJ) (111 atoms): 6,939 s on 16 vCPUs (AMD EPYC).", "searches for saddles and their ends with a learned potential, and not DFT, 3 runs (111 atoms): 28 to 481 s each on one shared H100.", "turning groups about their bonds, with no energies: 2 s on 4 vCPUs (Intel Xeon).", "r²SCAN+rVV10 search for saddles and their ends in our DFT code, with the learned potential PET-MAD choosing the steps, 2 runs (111 atoms): 937 to 2,596 s each on 16 vCPUs (AMD EPYC 9755, Intel Xeon).", "rev-vdW-DF2 single point in our DFT code, with a search for lower electronic states, 3 runs (108 to 111 atoms): 53 to 111 s each on 16 vCPUs (AMD EPYC, Intel Xeon).", "RPBE single point in our DFT code, with a search for lower electronic states, 3 runs (108 to 111 atoms): 52 to 61 s each on 16 vCPUs (Intel Xeon).", "HSE06-D3(BJ) single point in our DFT code, with a search for lower electronic states, 2 runs (108 to 109 atoms): 482 to 662 s each on 16 vCPUs (AMD EPYC, Intel Xeon).", "ωB97M-V single point in our DFT code, with a search for lower electronic states, 2 runs (108 to 109 atoms): 2,137 to 2,349 s each on 16 vCPUs (Intel Xeon).", "rev-vdW-DF2 single point of a molecule in our DFT code, with a search for lower electronic states, 3 runs (2 to 3 atoms): 11 to 24 s each on 8 vCPUs (AMD EPYC, AMD EPYC 9755, Intel Xeon).", "RPBE single point of a molecule in our DFT code, with a search for lower electronic states, 3 runs (2 to 3 atoms): 6 to 12 s each on 8 vCPUs (AMD EPYC, AMD EPYC 9755, Intel Xeon).", "HSE06-D3(BJ) single point of a molecule in our DFT code, with a search for lower electronic states, 3 runs (2 to 3 atoms): 12 to 21 s each on 8 vCPUs (AMD EPYC, AMD EPYC 9755, Intel Xeon).", "ωB97M-V single point of a molecule in our DFT code, with a search for lower electronic states, 3 runs (2 to 3 atoms): 34 to 76 s each on 8 vCPUs (AMD EPYC, AMD EPYC 9755, Intel Xeon).", "rev-vdW-DF2 single points on 5 structures in our DFT code, with a search for lower electronic states (111 atoms): 224 s on 16 vCPUs (AMD EPYC).", "RPBE single points on 5 structures in our DFT code, with a search for lower electronic states (111 atoms): 559 s on 16 vCPUs (Intel Xeon).", "HSE06-D3(BJ) single points on 5 structures in our DFT code, with a search for lower electronic states (111 atoms): 1,988 s on 16 vCPUs (AMD EPYC).", "ωB97M-V single points on 5 structures in our DFT code, with a search for lower electronic states (111 atoms): 10,098 s on 16 vCPUs (AMD EPYC).", "r²SCAN+rVV10 force constants by finite differences in our DFT code, 12 runs (108 to 111 atoms): 481 to 1,557 s each on 16 vCPUs (AMD EPYC, AMD EPYC 9755, AMD EPYC 9845, Intel Xeon, Intel Xeon 6975P-C).", "r²SCAN+rVV10 force constants by finite differences in our DFT code, 3 runs (2 to 3 atoms): 35 to 58 s each on 8 vCPUs (AMD EPYC, AMD EPYC 9755, Intel Xeon).", "HSE06-D3(BJ) single point in our DFT code, with a search for lower electronic states (111 atoms): 20 s on one H100.", "ωB97M-V single point in our DFT code, with a search for lower electronic states (111 atoms): 47 s on one H100.", "search for paths from the adsorbed complex with the learned potential PET-MAD and D3(BJ) (111 atoms): 5,232 s on 8 vCPUs (AMD EPYC 9755).", "r²SCAN+rVV10 search for a saddle in our DFT code, with the learned potential PET-MAD choosing the steps, 2 runs (111 atoms): 279 to 424 s each on 16 vCPUs (AMD EPYC 9755).", "rev-vdW-DF2 single points on 4 structures in our DFT code, with a search for lower electronic states (111 atoms): 475 s on 16 vCPUs (AMD EPYC 9755).", "RPBE single points on 4 structures in our DFT code, with a search for lower electronic states (111 atoms): 311 s on 16 vCPUs (AMD EPYC 9755).", "HSE06-D3(BJ) single points on 4 structures in our DFT code, with a search for lower electronic states (111 atoms): 83 s on one H100.", "ωB97M-V single points on 4 structures in our DFT code, with a search for lower electronic states (111 atoms): 210 s on one H100."]}